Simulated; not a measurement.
{"formula": "C16H14O2S", "space_group": "P-1", "property": "electric field gradients and quadrupole couplings", "method": {"name": "r²SCAN+rVV10", "program": "dft", "known_error": "In our tests on 74 crystals, 83 quadrupole couplings of various elements lay typically 10% from the measured ones, and within 25% four times in five, though small ones can be far off."}, "notes": ["The gradients are for atoms at rest. Vzz is the tensor's principal value of largest size. A coupling is the size of eQVzz/h, for the isotope's tabulated quadrupole moment Q (Stone, IAEA, INDC(NDS)-0833, 2021). A site's number counts its element's sites in the structure's order.", "Our tests had no ²H. Where water or a CH₃, NH₃ or NH₄ group turns, a measured coupling is an average, and can be far smaller.", "The remaining notes are on the crystal's structure and ground state.", "In a crystal of molecules, the gap in r²SCAN+rVV10 was typically 35 to 45% narrower than by G₀W₀ in our tests."], "values": {"sites": {"C1": {"Vzz_1e21_V_per_m2": 2.45, "asymmetry": 0.1}, "C2": {"Vzz_1e21_V_per_m2": 2.95, "asymmetry": 0.2}, "C3": {"Vzz_1e21_V_per_m2": 2.91, "asymmetry": 0.17}, "C4": {"Vzz_1e21_V_per_m2": 2.77, "asymmetry": 0.23}, "C5": {"Vzz_1e21_V_per_m2": 2.29, "asymmetry": 0.23}, "C6": {"Vzz_1e21_V_per_m2": 2.68, "asymmetry": 0.28}, "C7": {"Vzz_1e21_V_per_m2": 2.14, "asymmetry": 0.69}, "C8": {"Vzz_1e21_V_per_m2": 3.04, "asymmetry": 0.13}, "C9": {"Vzz_1e21_V_per_m2": 2.22, "asymmetry": 0.26}, "C10": {"Vzz_1e21_V_per_m2": 3.46, "asymmetry": 0.06}, "C11": {"Vzz_1e21_V_per_m2": 2.1, "asymmetry": 0.4}, "C12": {"Vzz_1e21_V_per_m2": 1.98, "asymmetry": 0.67}, "C13": {"Vzz_1e21_V_per_m2": 0.75, "asymmetry": 0.58}, "C14": {"Vzz_1e21_V_per_m2": -3.53, "asymmetry": 0.74}, "C15": {"Vzz_1e21_V_per_m2": -3.34, "asymmetry": 0.62}, "C16": {"Vzz_1e21_V_per_m2": 1.02, "asymmetry": 0.71}, "H1": {"Vzz_1e21_V_per_m2": 2.87, "asymmetry": 0.06, "isotope": "2H", "quadrupole_coupling_size_MHz": 0.198, "highest_NQR_line_MHz": 0.152}, "H2": {"Vzz_1e21_V_per_m2": 2.87, "asymmetry": 0.07, "isotope": "2H", "quadrupole_coupling_size_MHz": 0.199, "highest_NQR_line_MHz": 0.152}, "H3": {"Vzz_1e21_V_per_m2": 2.88, "asymmetry": 0.05, "isotope": "2H", "quadrupole_coupling_size_MHz": 0.199, "highest_NQR_line_MHz": 0.152}, "H4": {"Vzz_1e21_V_per_m2": 2.87, "asymmetry": 0.07, "isotope": "2H", "quadrupole_coupling_size_MHz": 0.198, "highest_NQR_line_MHz": 0.153}, "H5": {"Vzz_1e21_V_per_m2": 2.79, "asymmetry": 0.03, "isotope": "2H", "quadrupole_coupling_size_MHz": 0.193, "highest_NQR_line_MHz": 0.146}, "H6": {"Vzz_1e21_V_per_m2": 2.81, "asymmetry": 0.05, "isotope": "2H", "quadrupole_coupling_size_MHz": 0.194, "highest_NQR_line_MHz": 0.148}, "H7": {"Vzz_1e21_V_per_m2": 2.72, "asymmetry": 0.01, "isotope": "2H", "quadrupole_coupling_size_MHz": 0.188, "highest_NQR_line_MHz": 0.142}, "H8": {"Vzz_1e21_V_per_m2": 2.75, "asymmetry": 0.03, "isotope": "2H", "quadrupole_coupling_size_MHz": 0.19, "highest_NQR_line_MHz": 0.144}, "H9": {"Vzz_1e21_V_per_m2": 2.87, "asymmetry": 0.06, "isotope": "2H", "quadrupole_coupling_size_MHz": 0.198, "highest_NQR_line_MHz": 0.152}, "H10": {"Vzz_1e21_V_per_m2": 2.91, "asymmetry": 0.08, "isotope": "2H", "quadrupole_coupling_size_MHz": 0.201, "highest_NQR_line_MHz": 0.155}, "H11": {"Vzz_1e21_V_per_m2": 2.9, "asymmetry": 0.06, "isotope": "2H", "quadrupole_coupling_size_MHz": 0.2, "highest_NQR_line_MHz": 0.153}, "H12": {"Vzz_1e21_V_per_m2": 2.75, "asymmetry": 0.03, "isotope": "2H", "quadrupole_coupling_size_MHz": 0.19, "highest_NQR_line_MHz": 0.144}, "H13": {"Vzz_1e21_V_per_m2": 2.82, "asymmetry": 0.06, "isotope": "2H", "quadrupole_coupling_size_MHz": 0.195, "highest_NQR_line_MHz": 0.149}, "H14": {"Vzz_1e21_V_per_m2": 2.81, "asymmetry": 0.05, "isotope": "2H", "quadrupole_coupling_size_MHz": 0.195, "highest_NQR_line_MHz": 0.148}, "O1": {"Vzz_1e21_V_per_m2": 14.5, "asymmetry": 0.38, "Vzz_axis": "at 35° to its shortest bond (to C)", "isotope": "17O", "quadrupole_coupling_size_MHz": 8.98, "highest_NQR_line_MHz": 2.62}, "O2": {"Vzz_1e21_V_per_m2": 16.5, "asymmetry": 0.25, "Vzz_axis": "towards a neighbouring S", "isotope": "17O", "quadrupole_coupling_size_MHz": 10.2, "highest_NQR_line_MHz": 3.03}, "S": {"Vzz_1e21_V_per_m2": -19.7, "asymmetry": 0.22, "isotope": "33S", "quadrupole_coupling_size_MHz": 33.0, "highest_NQR_line_MHz": 16.6}}}, "structure": {"cell": {"a": 5.306, "b": 8.613, "c": 14.173, "alpha": 80.81, "beta": 91.52, "gamma": 84.62}, "sites": [["C", "2i", 0.0375, 0.3298, 0.4457], ["C", "2i", 0.033, 0.9424, 0.3185], ["C", "2i", 0.0725, 0.8776, 0.1333], ["C", "2i", 0.0416, 0.5768, 0.6426], ["C", "2i", 0.0935, 0.4064, 0.2761], ["C", "2i", 0.1298, 0.0215, 0.8451], ["C", "2i", 0.1501, 0.9861, 0.7523], ["C", "2i", 0.2331, 0.8411, 0.2963], ["C", "2i", 0.249, 0.2191, 0.4557], ["C", "2i", 0.2551, 0.8088, 0.2036], ["C", "2i", 0.2511, 0.2772, 0.044], ["C", "2i", 0.3032, 0.2939, 0.2839], ["C", "2i", 0.2696, 0.4579, 0.6503], ["C", "2i", 0.3753, 0.204, 0.3733], ["C", "2i", 0.3583, 0.8807, 0.7283], ["C", "2i", 0.4814, 0.2381, 0.2192], ["H", "2i", 0.0186, 0.9693, 0.3903], ["H", "2i", 0.0356, 0.48, 0.2082], ["H", "2i", 0.0865, 0.8492, 0.0616], ["H", "2i", 0.0703, 0.6548, 0.4918], ["H", "2i", 0.0803, 0.311, 0.08], ["H", "2i", 0.2767, 0.1491, 0.048], ["H", "2i", 0.2477, 0.3374, -0.0297], ["H", "2i", 0.2123, 0.3376, 0.6597], ["H", "2i", 0.309, 0.1464, 0.5235], ["H", "2i", 0.276, 0.9728, 0.8994], ["H", "2i", 0.3732, 0.7871, 0.3518], ["H", "2i", 0.3911, 0.4661, 0.7123], ["H", "2i", 0.4084, 0.7278, 0.1859], ["H", "2i", 0.3809, 0.4751, 0.5865], ["O", "2i", 0.4202, 0.9021, 0.634], ["O", "2i", 0.5336, 0.4916, 0.8926], ["S", "2i", 0.4766, 0.6638, 0.8976]], "relaxed_in": "r²SCAN+rVV10", "starting_structure": "a measured one from the Crystallography Open Database"}, "ground_state": {"method": "r²SCAN+rVV10", "program": "dft", "energy_above_hull_meV_per_atom": 200, "magnetic_order": "none"}, "notes_on_the_results": {"notes": ["By Löwdin's projections, O1's p orbital along the axis of Vzz holds 1.28 electrons, and the two across it 1.68 each on average; O2's p orbital along the axis of Vzz holds 1.37 electrons, and the two across it 1.80 each on average. These counts move charge from anions to cations, so they compare only between sites with like neighbours, and to about 0.03 electron. In our tests such counts followed large changes of a gradient, but not always those of about 10%.", "The remaining notes are on the crystal's structure and ground state.", "Its volume ends 8% smaller and its cell's c ends 6% shorter than in the measured structure from which it began. The calculation leaves out thermal and zero-point expansion."]}, "run_times": {"this_property": ["r²SCAN+rVV10 single point with electric field gradients (66 atoms, 80 k-points): 31 s on 16 vCPUs (AMD EPYC).", "r²SCAN+rVV10 single point (66 atoms, 80 k-points): 67 s on 16 vCPUs (Intel Xeon).", "Together these used 26 vCPU-minutes."]}}